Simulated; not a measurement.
{"formula": "EuBrCl2", "space_group": "Pm", "property": "electric field gradients and quadrupole couplings", "method": {"name": "r²SCAN+rVV10", "program": "dft", "known_error": "In our tests on 74 crystals, none a known magnet or with a U, 83 quadrupole couplings lay typically 10% from the measured ones, but small ones can be far off, and in four salts with nearly degenerate d orbitals Fe's Mössbauer splittings were mostly 1.6 to 3 times too large."}, "notes": ["The gradients are for atoms at rest. Vzz is the tensor's principal value of largest size. A coupling is the size of eQVzz/h, for the isotope's tabulated quadrupole moment Q (Stone, IAEA, INDC(NDS)-0833, 2021). A site's number counts its element's sites in the structure's order.", "Spin–orbit coupling is left out, which can move the gradients at and beside Eu. In our tests it moved some heavy elements' by next to nothing, and Bi's in Bi₂Se₃ by over half.", "The gradients are those of the magnetic state, whose order, uneven filling of the orbitals or slight distortion can give a site a gradient or an asymmetry that the structure's symmetry forbids. Where it makes a site's atoms differ, the largest is given. An NQR line leaves out the hyperfine field of that order, which would split it.", "The remaining notes are on the crystal's structure and ground state.", "r²SCAN can make the volume of a compound of divalent Eu 5% too small. It also binds trivalent Eu too weakly, by about 0.6 eV for each Eu atom beyond its usual error, in our test against measurement."], "caution": "Some of these results are doubtful; see the notes after them.", "structure": {"cell": {"a": 7.521, "b": 4.238, "c": 7.523, "beta": 118.83}, "sites": [["Eu", "1a", 0, 0, 0], ["Eu", "1b", 0.33, 0.5, 0.6777], ["Br", "1a", 0.0219, 0, 0.4119], ["Br", "1a", 0.573, 0, 0.6101], ["Cl", "1a", 0.3618, 0, 0.9462], ["Cl", "1b", 0.2578, 0.5, 0.2442], ["Cl", "1b", 0.7402, 0.5, 0.0111], ["Cl", "1b", 0.9755, 0.5, 0.7337]], "relaxed_in": "r²SCAN+rVV10", "starting_structure": "a guess, made by putting other elements into another crystal's structure, and relaxing or resizing it with learned potentials"}, "values": {"sites": {"Eu1": {"Vzz_1e21_V_per_m2": null}, "Eu2": {"Vzz_1e21_V_per_m2": null}, "Br1": {"Vzz_1e21_V_per_m2": 8.01, "asymmetry": 0.11, "isotope": "79Br", "quadrupole_coupling_size_MHz": 59.8, "highest_NQR_line_MHz": 30.0}, "Br2": {"Vzz_1e21_V_per_m2": -4.09, "asymmetry": 0.31, "isotope": "79Br", "quadrupole_coupling_size_MHz": 30.5, "highest_NQR_line_MHz": 15.5}, "Cl1": {"Vzz_1e21_V_per_m2": -4.11, "asymmetry": 0.95, "Vzz_axis": "at 75° to its shortest bond (to Eu)", "isotope": "35Cl", "quadrupole_coupling_size_MHz": 8.12, "highest_NQR_line_MHz": 4.63}, "Cl2": {"Vzz_1e21_V_per_m2": -4.88, "asymmetry": 0.18, "Vzz_axis": "at 76° to its shortest bond (to Eu)", "isotope": "35Cl", "quadrupole_coupling_size_MHz": 9.65, "highest_NQR_line_MHz": 4.85}, "Cl3": {"Vzz_1e21_V_per_m2": 3.47, "asymmetry": 0.58, "Vzz_axis": "towards a neighbouring Eu", "isotope": "35Cl", "quadrupole_coupling_size_MHz": 6.85, "highest_NQR_line_MHz": 3.61}, "Cl4": {"Vzz_1e21_V_per_m2": -4.47, "asymmetry": 0.36, "Vzz_axis": "at 73° to its shortest bond (to Eu)", "isotope": "35Cl", "quadrupole_coupling_size_MHz": 8.82, "highest_NQR_line_MHz": 4.5}}}, "ground_state": {"method": "r²SCAN+rVV10", "program": "dft", "energy_above_hull_meV_per_atom": 80, "magnetic_order": "ferromagnetic"}, "notes_on_the_results": {"notes": ["In 10²¹ V/m², Vzz comes out as −7.19 (asymmetry 0.62) at Eu1 and +5.03 (asymmetry 0.70) at Eu2. That isn't given as a value, since the f shell isn't half full, and this calculation can't be relied on for which of its orbitals are filled.", "By Löwdin's projections, Cl1's p orbital along the axis of Vzz holds 1.83 electrons, and the two across it 1.78 each on average; Cl2's p orbital along the axis of Vzz holds 1.85 electrons, and the two across it 1.77 each on average; Cl4's p orbital along the axis of Vzz holds 1.84 electrons, and the two across it 1.77 each on average. These counts move charge from anions to cations, so they compare only between sites with like neighbours, and to about 0.03 electron. In our tests an imbalance of under 0.2 electron followed the gradient poorly.", "At Br1 and Br2, a coarser mesh of k-points may change the gradient by up to a quarter, or by 0.04 × 10²¹ V/m² where it is small.", "Where the asymmetry is near 1, Vzz's sign and axis say little.", "The remaining notes are on the crystal's structure and ground state.", "Its Eu has a moment of about 6 μB, which marks it as trivalent, or nearly so. The real trivalent ion has no moment in its ground state, since its orbital moment, which is left out here, cancels its spin. r²SCAN+rVV10 also puts its one empty majority-spin 4f level at or just above the Fermi level, which closes any real gap or makes it far too narrow.", "r²SCAN puts europium's filled 4f states too high, which often closes a gap, and then makes its magnetic order unreliable. In that functional the crystal's electrons nearly fill whole bands, so the real one may well be a semiconductor.", "r²SCAN+rVV10 can choose the wrong magnetic order in a metal."]}, "run_times": {"this_property": ["r²SCAN+rVV10 single point with electric field gradients, 2 runs (8 atoms, spin-polarised): 6.9 min (960 k-points) and 8.0 min (1,920 k-points) on 16 vCPUs (Intel Xeon).", "r²SCAN+rVV10 single point (8 atoms, 432 k-points, spin-polarised): 15 min on 16 vCPUs (Intel Xeon).", "Together these used 8.1 vCPU-hours."]}}